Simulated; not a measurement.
{"formula": "CoCuAs", "space_group": "P4/nmm", "property": "plasma frequency and Fermi velocity", "method": {"name": "r²SCAN", "program": "The DFT code and BoltzTraP2 26.3.1", "known_error": "In our tests on 28 metals, its plasma frequencies missed the measured ones by 13% in the median and were mostly too high, most of all in the magnets Fe and FeSn, at 1.7 and 2.6 times the measured."}, "notes": ["BoltzTraP2 interpolated the bands from 250 irreducible k-points. The sums over the Fermi surface are at 300 K, without spin–orbit coupling. The plasma frequency is Drude's, unscreened. All electrons are taken to have one mean free path λ, which isn't calculated. Correlations that make electrons heavier are left out.", "These are the figures of the magnetic order that is given, and can change much with that order.", "The remaining notes are on the crystal's structure and ground state.", "r²SCAN puts the magnetic metals Cr, Fe and Co too low in energy beside many of their compounds, so one that has been made can seem unstable, most of all where that element is among its competing phases.", "r²SCAN can give a metal moments that are too large, or that the real one lacks, and can choose the wrong order."], "structure": {"origin_choice": 2, "cell": {"a": 3.743, "c": 5.608}, "sites": [["Co", "2a", 0.75, 0.25, 0], ["Cu", "2c", 0.25, 0.25, 0.3174], ["As", "2c", 0.25, 0.25, 0.7452]], "relaxed_in": "r²SCAN", "starting_structure": "a calculated one from the Alexandria database"}, "values": {"plasma_frequency_eV": 4.16, "rms_fermi_velocity_1e5_m_per_s": 3.74, "resistivity_times_mean_free_path_1e-16_ohm_m2": 11.6, "lowest_plasma_frequency_eV": 3.42, "highest_plasma_frequency_eV": 4.48, "resistivity_times_mean_free_path_along_best_axis_1e-16_ohm_m2": 10.1, "resistivity_times_mean_free_path_along_worst_axis_1e-16_ohm_m2": 16.3, "spin_polarisation_of_current_percent": 46}, "ground_state": {"method": "r²SCAN", "program": "dft", "energy_above_hull_meV_per_atom": 97, "magnetic_order": "ferromagnetic"}, "notes_on_the_results": {"notes": ["The plasma frequency is 4.48 eV in the ab plane and 3.42 along c, with a root mean square of 4.16.", "The resistivity times λ is 10.1 × 10⁻¹⁶ Ω m² in the ab plane and 16.3 along c, with a harmonic mean of 11.6.", "The mean plasma frequency is 3.55 eV for the majority spin and 2.17 eV for the minority spin, which add in squares. In these sums the two spins have 0.46 and 0.16 states per eV and atom, with root-mean-square velocities of 3.69 and 3.87 × 10⁵ m/s. With one relaxation time, the current's spin polarisation is 46%, in favour of the majority spin."]}, "run_times": {"this_property": ["r²SCAN single point with band energies, 3 runs (6 atoms, 1,600 k-points, spin-polarised): from 8 s (bands at 250 k-points) to 40 s (bands at 320 k-points) on 16 vCPUs, summing to 57 s.", "BoltzTraP2, band interpolation and Boltzmann transport, 2 runs (6 atoms, 9 bands): 9 s (105 irreducible k-points) and 11 s (250 irreducible k-points) on 4 vCPUs (AMD EPYC).", "Together these used 17 vCPU-minutes."]}}